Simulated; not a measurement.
{"formula": "Bi2Te3", "space_group": "R-3m", "property": "an insulator's optical gap, which is its quasiparticle gap less the exciton's binding", "method": {"name": "G₀W₀ with the Wannier–Mott model, starting from the crystal as relaxed in r²SCAN+rVV10", "program": "dft", "as_run": ["Optical gap by G₀W₀, with the Wannier–Mott model in place of the Bethe–Salpeter equation, in the DFT code, from r²SCAN's states on its structure from r²SCAN+rVV10. Spin–orbit coupling, phonons and the ions' screening are left out."], "by_quantity": ["optical gap: G₀W₀ and the Wannier–Mott model, for the lowest exciton, which may be dark or indirect; with the binding by the Wannier–Mott model"], "in_general": "The lowest singlet exciton's binding energy is taken off G₀W₀'s gap from r²SCAN, which copper can make 1 eV too low. Spin–orbit coupling, phonons and the ions' screening are left out. The result missed 45 measured optical gaps above 3 eV by 0.4 eV on average, against HSE06's 0.8. It was 0.3 eV too high in d⁰ and f⁰ oxides under 5 eV, probably partly because our basis is incomplete, and averaged 0.3 too low above 5 eV. The DFT code calculates the quasiparticle levels and solves the equation. Our own scripts extrapolate both in k-points and basis, subtract the binding from the gap, and use the Wannier–Mott formula for an exciton that is too wide.", "caveats": ["No parameter was fitted to measurement, but r²SCAN is G₀W₀'s usual start here because it came nearest to measured gaps in tests, which may have included this crystal."]}, "notes": ["Optical gap by G₀W₀, with the Wannier–Mott model in place of the Bethe–Salpeter equation, in the DFT code, from r²SCAN's states on its structure from r²SCAN+rVV10. Spin–orbit coupling, phonons and the ions' screening are left out."], "caution": "Some of these results are doubtful; see the notes after them.", "structure": {"cell": {"a": 4.393, "c": 31.47}, "sites": [["Bi", "6c", 0, 0, 0.3982], ["Te", "3a", 0, 0, 0], ["Te", "6c", 0, 0, 0.2141]], "relaxed_in": "r²SCAN+rVV10", "starting_structure": "a measured one from the Crystallography Open Database"}, "values": {"optical_gap_by_G₀W₀_and_the_Wannier–Mott_model_in_eV": "0.88 (with the binding by the Wannier–Mott model)", "energy_of_the_lowest_direct_exciton_by_G₀W₀_and_the_Wannier–Mott_model_in_eV": 0.88, "excess_of_the_least_direct_gap_over_the_band_gap_by_G₀W₀_before_the_exciton_in_eV": 0, "binding_energy_of_the_exciton_that_the_optical_gap_counts_in_eV": "0.0 (by the Wannier–Mott model)", "band_gap_by_G₀W₀_before_the_exciton_in_eV": 0.88, "is_found_to_have_a_dark_or_weak_lowest_exciton_with_no_bright_line_within_0.4_eV_(counted_as_no_if_its_brightness_isn't_calculated)": false}, "notes_on_the_results": {"notes": ["Band gap by G₀W₀: 0.88 eV, direct, at Γ.", "The bands' curvature at r²SCAN's least direct gap suggests an exciton with a radius of 158 Å, too wide for the equation's k-meshes, so the equation wasn't tried. The Wannier–Mott model stands in, with r²SCAN's masses and an electronic permittivity of 24.27 by perturbation theory. It gives a binding energy of 0.00 eV. The exciton's brightness isn't calculated.", "Optical gap: 0.88 eV, with a numerical error of about 0.05 eV.", "Spin–orbit coupling on Bi and Te can narrow the gap by tenths of an eV or more where their p or d states form a band edge, above all a degenerate one. It leaves r²SCAN with a least direct gap of 0.18 eV, too narrow to rule out an inversion of the bands, so its effect isn't estimated."], "on_the_method": {"caveats": ["The bands' curvature at r²SCAN's least direct gap suggests an exciton with a radius of 158 Å, too wide for the equation's k-meshes, so the equation wasn't tried. The Wannier–Mott model stands in, with r²SCAN's masses and an electronic permittivity of 24.27 by perturbation theory. It gives a binding energy of 0.00 eV.", "Spin–orbit coupling on Bi and Te can narrow the gap by tenths of an eV or more where their p or d states form a band edge, above all a degenerate one. It leaves r²SCAN with a least direct gap of 0.18 eV, too narrow to rule out an inversion of the bands, so its effect isn't estimated."], "uncertainty_of_the_calculation": {"optical gap": "0.05 eV"}}}, "run_times": {"this_calculation": ["G₀W₀@r²SCAN quasiparticle energies with their ground state, 5 runs (5 atoms): from 11 s (4 k-points, 437 bands, 100 eV screening cutoff) to 5.5 min (4 k-points, 1,716 bands, 260 eV screening cutoff) on 4 vCPUs (Intel Xeon), summing to 9.2 min.", "G₀W₀@r²SCAN quasiparticle energies with their ground state (5 atoms, 100 k-points, 437 bands, 100 eV screening cutoff): 21 min on 16 vCPUs (Intel Xeon).", "r²SCAN+rVV10 single point with band energies (5 atoms, 144 k-points, bands at 16 k-points): 7 s on 4 vCPUs (Intel Xeon).", "r²SCAN single point, 2 runs (5 atoms): 3 s (64 k-points) and 7 s (338 k-points) on 4 vCPUs (Intel Xeon).", "r²SCAN single point with band energies, 5 runs (5 atoms): from 5 s (144 k-points, bands at 23 k-points) to 30 s (338 k-points, bands at 53 k-points) on 4 vCPUs (Intel Xeon), summing to 54 s.", "r²SCAN DFPT permittivity and Born charges with their ground state (5 atoms, 578 k-points, 4,624-point k-mesh for the field's response in a reduced basis, 11,560-point k-mesh for the sum of the electric susceptibility): 33 min on 32 vCPUs (Intel Xeon).", "r²SCAN+SOC single point with band energies (5 atoms, 100 k-points, with a search for the band edges over many further k-points): 50 s on 16 vCPUs (Intel Xeon).", "r²SCAN+SOC single point with band energies (5 atoms, 100 k-points, bands at 8 k-points): 34 s on 4 vCPUs (Intel Xeon).", "Together these used 24 vCPU-hours."]}}